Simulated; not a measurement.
{"formula": "LiBa2AsO", "space_group": "P2_1/m", "property": "effective masses", "method": {"name": "r²SCAN+rVV10 without spin–orbit coupling or phonons, as the bare bands' conductivity masses, averaged over each edge's carriers at 300 K", "program": "The DFT code and BoltzTraP2 26.3.1", "known_error": "In our tests against HSE06 with spin–orbit coupling, r²SCAN's mean masses were 8% off for the electrons of 12 semiconductors and 13% off for the holes of nine, which were mostly too light."}, "notes": ["A carrier's mass is the harmonic mean over directions.", "The distance to the next band is the least at one k-point, among the states within 0.1 eV of the edge.", "Coordinates of k are in the reciprocal axes of the conventional cell.", "The remaining notes are on the crystal's structure and ground state.", "The gap in r²SCAN+rVV10 is typically 20 to 30% too narrow, by our tests."], "structure": {"cell": {"a": 6.961, "b": 4.332, "c": 8.576, "beta": 107.48}, "sites": [["Li", "2e", 0.0537, 0.25, 0.2497], ["Ba", "2e", 0.6893, 0.25, 0.8867], ["Ba", "2e", 0.7151, 0.25, 0.4601], ["As", "2e", 0.1578, 0.25, 0.8002], ["O", "2e", 0.3322, 0.25, 0.3352]], "relaxed_in": "r²SCAN+rVV10", "starting_structure": "a calculated one from the Alexandria database"}, "values": {"electron_mass_mₑ": 0.53, "electron_masses_by_direction_mₑ": {"along b": 0.28, "at 3° from c": 0.55, "at 3° from the normal to the bc plane": 3.1}, "electron_density_of_states_mass_mₑ": 0.75, "effective_density_of_conduction_states_at_300_K_per_cm3": 1.6e+19, "conduction_bottom_at": "Γ", "distance_to_the_next_conduction_band_eV": 0.75, "hole_mass_mₑ": 0.66, "hole_masses_by_direction_mₑ": {"along b": 0.25, "at 2° from c": 2.4, "at 2° from the normal to the bc plane": 15}, "hole_density_of_states_mass_mₑ": 2.1, "effective_density_of_valence_states_at_300_K_per_cm3": 7.4e+19, "valence_top_at": "near k = (0.2, 0, −0.01)", "distance_to_the_next_valence_band_eV": 0.07}, "ground_state": {"method": "r²SCAN+rVV10", "program": "dft", "energy_above_hull_meV_per_atom": 26, "magnetic_order": "none"}, "run_times": {"this_property": ["r²SCAN+rVV10 single point with band energies, 6 runs (10 atoms, 36 k-points): from 7 s (bands at 253 k-points) to 13 s (bands at 320 k-points) on 16 vCPUs, summing to 60 s.", "BoltzTraP2, band interpolation and Boltzmann transport (10 atoms, 5 bands, 700 irreducible k-points): 22 s on 4 vCPUs (AMD EPYC).", "Together these used 17 vCPU-minutes."]}}